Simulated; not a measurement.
{"formula": "Hf8Rh3Ag", "space_group": "P4/mmm", "property": "relaxed structure and formation energy", "method": {"name": "r²SCAN", "program": "dft", "known_error": "On alloys and other crystals with few anions or none in our tests, it missed measured formation enthalpies by 0.05 eV per atom and volumes by 1.5% on average. Its competing phases and elements may have used any of our builds. Put on one zero, their energies agreed within 0.13 meV per atom in nine of ten, but about one magnetic run in fifty ended in another state."}, "notes": ["A learned potential took the relaxation's first steps, and DFT finished it. No distortion of lower symmetry was looked for, except any that an order of spins or orbitals brings, so the crystal may be unstable against one.", "The values with spin–orbit coupling rest on a further run, with no atom moved. All the others leave it out.", "The hull is built from a list of measured and predicted phases of these elements, in the same method. Most of those were relaxed by a learned potential and then loosely by DFT, which in a few left the potential's cell as it was.", "In our tests the cohesive energies of 22 transition metals missed by 0.4 eV per atom on average, and a compound carries its elements' errors in proportion.", "The states at the Fermi level are averaged over about 0.1 eV.", "A label such as Hf1 counts that element's sites, in the structure's order.", "The formation energy is relative to hcp Hf, fcc Rh and fcc Ag.", "Our list of phases has no other structure of this formula, so none was compared."], "values": {"formation_energy_eV_per_atom": -0.508, "energy_above_hull_meV_per_atom": 0, "cohesive_energy_eV_per_atom": 6.35, "band_gap_eV": 0.0, "states_at_fermi_level_per_eV_per_atom": 0.61, "unenhanced_sommerfeld_coefficient_mJ_per_K2_per_mol_of_atoms": 1.44, "density_g_per_cm3": 13.38, "volume_Å3_per_atom": 19.07, "magnetic_order": "none", "formation_energy_with_spin_orbit_eV_per_atom": -0.513, "band_gap_with_spin_orbit_eV": 0.0, "states_at_fermi_level_with_spin_orbit_per_eV_per_atom": 0.6, "dimensions_of_bonding": 3, "is_polar": false, "nearest_neighbours_Å": {"Hf–Rh": 2.82, "Hf–Ag": 3.0}, "neighbours": {"Hf1, Hf2 and Hf3": "4 Rh at 2.82 to 2.83 Å and 9 Hf at 3.04 to 3.30 Å", "Hf4": "4 Ag at 3.00 Å and 8 Hf (4 at 3.06 and 4 at 3.24 Å)", "Rh1 and Rh2": "8 Hf at 2.82 to 2.83 Å and 4 Rh at 3.24 Å", "Ag": "8 Hf at 3.00 Å and 4 Ag at 3.24 Å [cuboctahedron]"}, "lowest_mixture_of_other_formulas": [{"formula": "Hf2Rh", "space_group": "I4/mmm", "share_of_atoms": 0.75, "formation_energy_eV_per_atom": -0.641, "structure_is_by_analogy": true}, {"formula": "Hf2Ag", "space_group": "I4/mmm", "share_of_atoms": 0.25, "formation_energy_eV_per_atom": -0.105, "structure_is_from": "the Materials Project"}], "energy_above_that_mixture_meV_per_atom": -1}, "structure": {"cell": {"a": 3.239, "c": 21.809}, "sites": [["Hf", "2g", 0, 0, 0.1672], ["Hf", "2g", 0, 0, 0.3184], ["Hf", "2h", 0.5, 0.5, 0.0754], ["Hf", "2h", 0.5, 0.5, 0.4112], ["Rh", "1a", 0, 0, 0], ["Rh", "2h", 0.5, 0.5, 0.2426], ["Ag", "1b", 0, 0, 0.5]], "relaxed_in": "r²SCAN", "before_relaxation": {"source": "a guess, made by putting other elements into another crystal's structure, and relaxing or resizing it with learned potentials", "space_group": "P4/mmm", "cell": {"a": 3.248, "c": 21.743}, "sites": [["Hf", "2g", 0, 0, 0.1688], ["Hf", "2g", 0, 0, 0.3191], ["Hf", "2h", 0.5, 0.5, 0.0751], ["Hf", "2h", 0.5, 0.5, 0.4124], ["Rh", "1a", 0, 0, 0], ["Rh", "2h", 0.5, 0.5, 0.2433], ["Ag", "1b", 0, 0, 0.5]]}}, "notes_on_the_results": {"notes": ["The relaxed crystal is itself among the listed phases, one built by analogy with a form of Zr₈Pd₃Ag.", "No lower state came from starting with parallel or opposed spins."]}, "run_times": {"relaxation_and_ground_state": ["The learned potential PET-MAD, first guess at the structure, which DFT may not use (12 atoms): 10 s on 4 vCPUs (Intel Xeon).", "r²SCAN single point, 8 runs (12 atoms): from 23 s (144 k-points, light settings) to 97 s (484 k-points) on 4 vCPUs (Intel Xeon), summing to 6.1 min.", "r²SCAN single point, 3 runs (24 atoms, spin-polarised, light settings): from 29 s to 45 s (both of those: 72 k-points) on 16 vCPUs (AMD EPYC), summing to 1.9 min.", "r²SCAN relaxation, 2 runs (12 atoms): 13 s (162 k-points, 5 steps) and 38 s (484 k-points, 4 steps) on 16 vCPUs.", "r²SCAN single point with band energies (12 atoms, 196 k-points, bands at 120 k-points): 16 s on 16 vCPUs (AMD EPYC).", "r²SCAN single point with density of states (12 atoms, 98 k-points, 784-point k-mesh for the density of states): 11 s on 16 vCPUs (Intel Xeon).", "r²SCAN+SOC single point with density of states (12 atoms, 98 k-points, 784-point k-mesh for the density of states): 37 s on 16 vCPUs (AMD EPYC).", "Together these used 85 vCPU-minutes."]}}